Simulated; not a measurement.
{"formula": "Sn(PO4)F", "space_group": "Pnma", "property": "Seebeck coefficient against doping and temperature", "of": {"carriers": "holes"}, "method": {"name": "Boltzmann equation at a constant relaxation time, on HSE06's bands with spin–orbit coupling, as our own script fitted them to its levels and r²SCAN's", "program": "The DFT code and BoltzTraP2 26.3.1", "known_error": "In our only tests with gaps over 1 eV in r²SCAN, on three oxides and TiCoSb, whose gaps reach 2.2 eV, it fell short of all 14 measured coefficients, typically by a third."}, "notes": ["BoltzTraP2 interpolated the bands from 110 k-points that symmetry leaves distinct, and misses further points near the edges by about 1 meV.", "Each mass is that of one parabolic band with as many holes and the same conductivity or Seebeck coefficient.", "The values without an axis are for grains of all orientations side by side.", "While one sign of carrier conducts, the coefficient depends on how the relaxation time changes with energy, and not on its length. The second set of values has scattering in proportion to the density of states, which in doped crystals missed measurements by more, nearly always falling short, and sometimes had the wrong sign.", "Doping only moves the Fermi level in the static crystal's bands, which is crude at 10²¹ per cm³. Phonon drag and polarons are left out, and whether the crystal can be so doped or so heated isn't calculated.", "The remaining notes are on the crystal's structure and ground state.", "The gap in r²SCAN is typically 20 to 30% too narrow, by our tests."], "caution": "Some of these results are doubtful; see the notes after them.", "values": {"net_doping_per_cm3": [1e+18, 1e+19, 1e+20, 1e+21], "seebeck_coefficient_microvolt_per_K": {"300 K": [762, 564, 365, 165], "600 K": [798, 600, 401, 199], "900 K": [822, 624, 426, 225]}, "seebeck_coefficient_with_scattering_by_density_of_states_microvolt_per_K": {"300 K": [753, 555, 358, 170], "600 K": [794, 596, 397, 195], "900 K": [812, 614, 415, 213]}, "seebeck_coefficient_by_axis_microvolt_per_K": {"a": {"300 K": [723, 524, 326, 128], "600 K": [813, 614, 417, 228], "900 K": [872, 674, 476, 283]}, "b": {"300 K": [767, 568, 370, 168], "600 K": [796, 597, 398, 195], "900 K": [813, 615, 416, 214]}, "c": {"300 K": [738, 540, 342, 148], "600 K": [815, 617, 419, 227], "900 K": [876, 678, 480, 286]}}, "conductivity_over_relaxation_time_1e18_per_ohm_m_s": {"300 K": [0.0059, 0.059, 0.58, 5.6], "600 K": [0.0047, 0.047, 0.47, 4.4], "900 K": [0.0036, 0.036, 0.36, 3.4]}, "conductivity_over_relaxation_time_by_axis_1e18_per_ohm_m_s": {"a": {"300 K": [0.0011, 0.011, 0.1, 0.84], "600 K": [0.00074, 0.0074, 0.073, 0.68], "900 K": [0.00066, 0.0066, 0.066, 0.64]}, "b": {"300 K": [0.015, 0.15, 1.5, 15], "600 K": [0.012, 0.12, 1.2, 12], "900 K": [0.0091, 0.091, 0.9, 8.4]}, "c": {"300 K": [0.0015, 0.015, 0.14, 1.2], "600 K": [0.0011, 0.011, 0.11, 1.0], "900 K": [0.00099, 0.0099, 0.099, 0.97]}}, "fermi_level_below_the_valence_band_top_eV": {"300 K": [-0.17, -0.11, -0.05, 0.02], "600 K": [-0.39, -0.27, -0.15, -0.02], "900 K": [-0.63, -0.45, -0.27, -0.08]}, "conductivity_mass_in_electron_masses": {"300 K": [4.8, 4.8, 4.8, 5.0], "600 K": [6.0, 6.0, 6.0, 6.3], "900 K": [7.9, 7.9, 7.9, 8.4]}, "seebeck_mass_in_electron_masses": {"300 K": [8.0, 8.0, 7.9, 7.0], "600 K": [5.3, 5.3, 5.2, 4.8], "900 K": [4.3, 4.3, 4.2, 4.0]}, "highest_power_factor_over_relaxation_time_1e10_W_per_m_K2_s": {"300 K": 15, "600 K": 18, "900 K": 17}, "doping_at_that_power_factor_per_cm3": {"300 K": 8e+20, "600 K": 1e+21, "900 K": 1e+21}, "seebeck_coefficient_at_that_power_factor_microvolt_per_K": {"300 K": 182, "600 K": 199, "900 K": 225}, "gap_of_these_bands_eV": 4.96}, "structure": {"cell": {"a": 7.731, "b": 6.4, "c": 7.254}, "sites": [["Sn", "4c", 0.1264, 0.25, 0.248], ["P", "4c", 0.3732, 0.25, 0.6285], ["O", "4c", 0.0399, 0.25, 0.9872], ["O", "4c", 0.2111, 0.25, 0.5077], ["O", "8d", 0.1284, 0.5607, 0.2575], ["F", "4c", 0.3775, 0.25, 0.1536]], "relaxed_in": "r²SCAN", "starting_structure": "a calculated one from the Materials Project"}, "ground_state": {"method": "r²SCAN", "program": "dft", "energy_above_hull_meV_per_atom": 0, "magnetic_order": "none"}, "notes_on_the_results": {"notes": ["The bands are r²SCAN's, corrected by a fit to HSE06's own levels at 38 k-points. Near the edges the fit misses a point that is left out of it by about 2 meV, on average.", "The bands have a gap of 4.96 eV, against a gap of 3.79 eV in r²SCAN with spin–orbit coupling.", "Within 0.3 eV of their top, the valence bands have maxima at the zone-boundary point k = (0, 0, 0.5) (one valley, shared by 2 bands), at Γ (one valley, 0.14 eV lower), at the zone-boundary point k = (0, 0.5, 0) (one valley, 0.18 eV lower), at a point near k = (0, 0.32, 0.28) (4 valleys, 0.21 eV lower) and further off at other points. Here k is in the reciprocal axes of the conventional cell. Valleys with a barrier of under 15 meV between them count as one.", "The highest power factor is sought among the dopings of 10¹⁷ to 10²¹ per cm³ that give the coefficient the carriers' own sign, and leave the Fermi level within 0.5 eV of the gap. At 600 and 900 K it is still rising at one of those limits."]}, "run_times": {"this_property": ["r²SCAN+SOC single point with band energies, 5 runs (28 atoms, 36 k-points): from 15 s (bands at 10 k-points) to 67 s (bands at 72 k-points) on 16 vCPUs, summing to 2.5 min.", "Gaussian-process model of a hybrid's correction to the bands, 3 runs: 1 to 2 s each on 4 vCPUs (AMD EPYC), summing to 5 s.", "HSE06+SOC single point with band energies, 5 runs (28 atoms, 3×3×3 k-mesh, bands at 6 k-points, light settings): 3.1 to 6.9 min each on 16 vCPUs (Intel Xeon), summing to 25 min.", "BoltzTraP2, band interpolation and Boltzmann transport (28 atoms, 14 bands, 110 irreducible k-points): 5 s on 4 vCPUs (AMD EPYC).", "BoltzTraP2, band interpolation and search for valleys (28 atoms, 14 bands, 110 irreducible k-points): 2 s on 4 vCPUs (AMD EPYC).", "Together these used 7.4 vCPU-hours."]}}